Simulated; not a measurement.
{"formula": "NaCl", "space_group": "Fm-3m", "property": "the optical frequencies, with the atoms that move in each", "method": {"name": "lattice dynamics at Γ, starting from the crystal as relaxed in vdW-DF-cx", "program": "VASP 6.6.1", "run_in": "vdW-DF-cx", "as_run": ["VASP calculated the vibrations at Γ from displacements in vdW-DF-cx, for the relaxed crystal."], "in_general": "The harmonic frequencies at the zone centre of the primitive cell are calculated in the ground state's own method and magnetic order, for a metal or an insulator. They leave out the longitudinal shift, anharmonicity and the rest of the zone, so they can't show that a crystal is stable. Against 15 or more crystals' measurements, r²SCAN's and HSE06's highest frequency was typically 2 or 3% off, more if soft. Our DFT code gives the force constants, or VASP the forces on displaced atoms, from which our own scripts take them. The scripts impose the crystal's symmetry and the acoustic sum rule, and find the modes."}, "notes": ["VASP calculated the vibrations at Γ from displacements in vdW-DF-cx, for the relaxed crystal."], "values": {"lowest_optical_vibration_at_Γ_in_cm⁻¹": 170, "highest_vibration_at_Γ_without_the_longitudinal_shift_in_cm⁻¹": 170}, "structure": {"cell": {"a": 5.656}, "sites": [["Na", "4a", 0, 0, 0], ["Cl", "4b", 0.5, 0.5, 0.5]], "relaxed_in": "vdW-DF-cx", "starting_structure": "a measured one from the Crystallography Open Database"}, "notes_on_the_results": {"notes": ["Optical vibrations at Γ in cm⁻¹: 170 (×3). Its kinetic energy is 61% Na and 39% Cl. In a polar crystal these are the transverse frequencies.", "Each element's frequency in cm⁻¹, if one of its atoms moved in every primitive cell, all in step, with the other atoms held, as a root mean square over sites and directions: Na 132 and Cl 106. That leaves out the forces between an atom and its own copies, the nearest 4.0 Å away, so an atom that moved alone could be far faster. The root mean square of all the frequencies at Γ, with the three acoustic ones as zero, is 120 cm⁻¹."]}, "run_times": {"this_calculation": ["VASP, vdW-DF-cx forces in one displaced cell for Γ phonons, 2 runs (2 atoms, 6×6×6 k-mesh): 14 s each on 16 vCPUs (AMD EPYC)."]}}